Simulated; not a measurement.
{"formula": "BaF4", "space_group": "R-3m", "property": "electric field gradients and quadrupole couplings", "method": {"name": "r²SCAN", "program": "dft", "known_error": "In our tests on 74 crystals, 83 quadrupole couplings of various elements lay typically 10% from the measured ones, and within 25% four times in five, though small ones can be far off."}, "notes": ["The gradients are for atoms at rest. Vzz is the tensor's principal value of largest size. A coupling is the size of eQVzz/h, for the isotope's tabulated quadrupole moment Q (Stone, IAEA, INDC(NDS)-0833, 2021). A site's number counts its element's sites in the structure's order.", "The remaining notes are on the crystal's structure and ground state.", "The gap of a halide in r²SCAN is typically 25 to 35% too narrow, by our tests."], "caution": "The crystal's structure or ground state is in some doubt; see the notes after the results.", "values": {"sites": {"Ba": {"Vzz_1e21_V_per_m2": -1.95, "asymmetry": 0.0, "Vzz_axis": "along c (towards a neighbouring F)", "isotope": "137Ba", "quadrupole_coupling_size_MHz": 11.1, "highest_NQR_line_MHz": 5.55}, "F1": {"Vzz_1e21_V_per_m2": 11.2, "asymmetry": 0.0}, "F2": {"Vzz_1e21_V_per_m2": 47.0, "asymmetry": 0.0}}}, "structure": {"cell": {"a": 4.695, "c": 11.038}, "sites": [["Ba", "3a", 0, 0, 0], ["F", "6c", 0, 0, 0.2424], ["F", "6c", 0, 0, 0.4274]], "relaxed_in": "r²SCAN", "starting_structure": "a calculated one from the Alexandria database"}, "ground_state": {"method": "r²SCAN", "program": "dft", "energy_above_hull_meV_per_atom": 12, "magnetic_order": "none"}, "notes_on_the_results": {"notes": ["The remaining notes are on the crystal's structure and ground state.", "The crystal's relaxation moved far from the starting structure."]}, "run_times": {"this_property": ["r²SCAN single point with electric field gradients (5 atoms, 8×8×8 k-mesh): 6 s on 4 vCPUs (Intel Xeon)."]}}